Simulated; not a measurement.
{"material": "amorphous SiO₂/largely crystalline HfO₂ with an oxide layer of 75% Li and 25% Ga", "family": "dipole layers between amorphous silica and largely crystalline hafnia", "design": {"dopant": "Li", "codopant": "Ga", "share": 25}, "added_cations_1e14_per_cm2": {"Ga": 1.81, "Li": 5.44}, "method": "Learned potentials made this structure. NEP89 quenched the two films, and PET-MAD relaxed them, and then, with every mass set to 25 u, melted the middle of the stack at 5000 K, held it at 3200 K for 4.5 ps, cooled it to 1400 K in 9 ps and then to 100 K, and relaxed it. r²SCAN at 500 eV (PAW, Γ point, dipole correction) then relaxed it for up to 12 steps, towards 0.12 eV/Å. Atoms tagged 0 stayed where the potentials put them, and those tagged 2 moved as one body. The undoped stacks' and crystalline oxides' values were calculated beforehand in the DFT code, with the same PAW files. A threshold shift is the vacuum step of a blank, which is the same stack with a layer of HfO₂, less this stack's.", "check_against_measurements": "This method missed its check: for six elements, differences between mean shifts were 0.32 V off, where 0.25 was allowed and predicting no change gives 0.44. That supports a large change's direction, and not its size. The other quantities are unchecked. No measured shift was compared for Ga. No measured shift was compared for Li.", "limits": "There is no silicon channel, gate metal or fixed charge, and the layer was put at the interface by hand. The potentials have no explicit long-range electrostatics. PET-MAD's energies favour large dipoles more than r²SCAN's do, so it probably exaggerates differences between layers. The slab's free faces can set its gap. The melt's height is fixed by an assumed volume for each oxide, which the added thickness mostly repeats.", "note": "This is one small glass. Its step scatters from glass to glass by 0.6 to 1.2 V, depending on the layer, so only the mean of many is a prediction. A state's shares are as the DFT code divides it among the atoms, and another division would give other shares.", "zero_of_the_shifts": "The blank only adds HfO₂ to HfO₂, which should shift nothing, yet its vacuum step lies 0.26 ± 0.05 V from that of the stack with no layer, for an unknown cause. So the zero of these shifts is unsure by about that much, and those from the blank were mostly more negative than the measured ones.", "threshold_shift_of_all_cells_V": {"mean": -0.715, "standard_error": 0.075, "cells": 126, "mean_from_the_stack_with_no_layer": -0.449}, "r2SCAN": {"vacuum_step_hafnia_less_silica_eV": 1.352, "slab_gap_eV": 2.241, "highest_filled_state_shares": {"Si": 0.0, "O": 0.93, "Hf": 0.06, "Ga": 0.01, "Li": 0.01}, "lowest_empty_state_shares": {"Si": 0.4, "O": 0.58, "Hf": 0.0, "Ga": 0.0, "Li": 0.02}, "threshold_shift_V": -2.724, "largest_force_left_eV_per_angstrom": 0.072, "dopants": {"Ga": {"effective_coordination_number": 3.96, "oxygen_bond_angstrom": 1.853, "share_of_its_oxygens_on_Si": 0.25, "share_of_its_oxygens_on_Hf": 0.88}, "Li": {"effective_coordination_number": 3.3, "oxygen_bond_angstrom": 1.956, "share_of_its_oxygens_on_Si": 0.45, "share_of_its_oxygens_on_Hf": 0.75}}, "Si_O_Si_bridges": 42, "oxygens_on_one_Si": 11, "O_O_bonds": 0}, "structure_from_the_learned_potentials": {"cell_angstrom": [10.5, 10.5, 28.0], "elements": "Si Si Si O Si O Si O O O O Si Si Si Si O O Si O Si Si O O Si O Si O O Si O O Si O Si O Si Si O Si Si Si O O O O O O O O Si O O O O Si O O O O O O O O O O O O O O O O O O Hf Hf O O O O O O O O O Hf O O O O O O O O Hf O O O Hf O Hf O O Hf O Hf Hf Hf O O O Hf O O Hf Hf O O Hf O O Hf Hf O O O Hf Hf O O Hf Hf O Hf O O O O Hf Hf O O Hf O O Ga O O O Li O Li Li Li O Li O Ga Li", "tags": "10111100011101110101110110100110100001000111000001010100100100000101011121111211211122212221211122121122112222222211222211212111121121211212122111111111111111", "positions_angstrom": [[3.741, 5.554, 11.128], [4.583, 10.281, 6.285], [6.306, 6.686, 11.594], [7.888, 0.517, 12.279], [7.085, 0.874, 13.71], [8.435, 4.336, 10.135], [7.96, 3.932, 8.67], [3.571, 0.845, 5.527], [2.392, 4.998, 7.789], [1.536, 2.705, 11.419], [6.193, 6.817, 9.94], [5.631, 8.837, 13.768], [2.43, 1.911, 6.044], [2.673, 1.519, 11.464], [5.103, 2.852, 10.608], [2.856, 0.825, 9.998], [4.439, 0.126, 7.888], [1.23, 4.016, 12.346], [9.932, 1.533, 7.543], [8.756, 4.521, 11.703], [8.046, 1.763, 11.282], [4.772, 6.357, 12.077], [4.771, 2.489, 9.066], [0.213, 7.766, 14.071], [7.558, 5.642, 12.106], [3.667, 1.329, 8.689], [3.174, 6.414, 9.865], [2.744, 3.464, 5.616], [8.448, 7.494, 6.842], [4.884, 10.482, 16.662], [2.4, 0.48, 12.62], [3.612, 7.319, 6.572], [2.404, 5.129, 11.947], [7.721, 10.218, 6.103], [0.664, 5.128, 5.923], [2.115, 6.365, 8.62], [6.062, 6.389, 8.31], [8.747, 2.952, 12.151], [2.249, 4.91, 6.164], [8.604, 1.15, 8.397], [9.87, 1.815, 5.939], [4.755, 4.416, 10.61], [0.899, 8.604, 15.323], [9.262, 7.717, 10.885], [9.361, 3.34, 5.602], [0.924, 1.578, 5.474], [7.606, 2.42, 8.212], [9.434, 7.773, 8.119], [8.337, 8.736, 5.801], [9.875, 7.316, 9.551], [4.711, 6.505, 7.45], [4.137, 2.202, 11.726], [7.852, 10.403, 7.716], [6.617, 2.395, 10.843], [9.651, 4.77, 6.346], [9.295, 4.494, 7.918], [0.699, 6.456, 9.434], [6.132, 10.405, 5.758], [3.072, 6.178, 5.516], [9.101, 4.544, 14.663], [4.128, 8.732, 5.986], [7.008, 7.414, 7.535], [8.808, 6.131, 6.011], [6.715, 4.896, 8.3], [2.352, 7.602, 7.582], [8.088, 0.33, 14.818], [8.712, 0.802, 5.36], [9.119, 8.132, 14.009], [2.51, 1.845, 7.671], [8.852, 1.12, 10.001], [6.48, 8.082, 12.471], [10.361, 4.864, 11.859], [8.612, 1.563, 22.567], [2.964, 6.531, 18.43], [5.732, 1.619, 17.421], [4.666, 5.265, 18.948], [0.549, 6.221, 14.079], [8.582, 3.314, 20.612], [9.708, 5.053, 18.937], [1.34, 3.64, 13.89], [0.928, 8.549, 22.64], [9.913, 3.157, 16.801], [7.314, 4.88, 18.326], [6.746, 7.089, 17.642], [4.736, 5.051, 21.097], [8.616, 8.555, 22.576], [8.579, 10.302, 20.62], [1.868, 3.216, 16.469], [5.856, 3.304, 20.8], [3.366, 1.556, 22.579], [8.585, 6.813, 20.611], [7.223, 2.925, 16.672], [0.612, 6.807, 20.811], [3.069, 3.172, 18.401], [1.087, 8.496, 12.894], [6.51, 5.207, 15.215], [3.368, 8.546, 22.567], [7.326, 6.804, 22.193], [2.035, 1.426, 18.37], [9.992, 5.059, 21.098], [2.113, 4.832, 18.816], [4.668, 8.39, 18.934], [7.321, 3.309, 22.193], [3.333, 6.785, 20.619], [8.573, 6.647, 18.486], [0.708, 1.52, 16.968], [9.992, 8.554, 21.11], [3.327, 10.308, 20.622], [3.328, 3.295, 20.613], [3.366, 5.042, 22.573], [9.993, 1.557, 21.105], [0.925, 1.557, 22.635], [0.923, 5.057, 22.631], [7.324, 10.306, 22.201], [5.394, 8.577, 17.08], [9.453, 8.518, 19.036], [0.604, 3.307, 20.814], [2.077, 10.302, 22.21], [6.177, 8.552, 22.624], [0.606, 10.304, 20.827], [8.568, 3.264, 18.353], [5.732, 5.15, 17.031], [6.171, 5.055, 22.622], [9.814, 10.334, 16.853], [8.613, 5.063, 22.563], [0.486, 4.588, 15.576], [2.302, 9.709, 14.117], [4.309, 6.745, 16.812], [4.603, 1.765, 19.004], [2.076, 6.798, 22.203], [8.483, 9.153, 15.762], [1.902, 8.296, 18.209], [4.736, 1.556, 21.102], [5.778, 10.435, 13.521], [6.174, 1.562, 22.626], [9.892, 1.558, 18.9], [1.326, 6.052, 16.697], [4.744, 8.55, 21.1], [8.68, 10.409, 18.588], [5.851, 10.306, 20.816], [1.79, 0.666, 15.387], [2.076, 3.303, 22.201], [5.858, 6.801, 20.802], [7.344, 1.491, 18.667], [7.539, 3.66, 15.005], [6.715, 2.41, 13.905], [9.354, 7.401, 16.708], [4.04, 8.67, 14.007], [1.081, 6.626, 12.151], [4.612, 3.357, 16.976], [2.508, 2.399, 14.9], [8.457, 8.835, 12.28], [5.684, 6.822, 19.081], [7.286, 9.582, 17.358], [8.04, 6.191, 14.473], [6.487, 8.415, 15.096], [0.688, 7.754, 16.997], [2.637, 10.09, 18.881]]}, "structure_after_r2SCAN": {"cell_angstrom": [10.5, 10.5, 28.0], "elements": "Si Si Si O Si O Si O O O O Si Si Si Si O O Si O Si Si O O Si O Si O O Si O O Si O Si O Si Si O Si Si Si O O O O O O O O Si O O O O Si O O O O O O O O O O O O O O O O O O Hf Hf O O O O O O O O O Hf O O O O O O O O Hf O O O Hf O Hf O O Hf O Hf Hf Hf O O O Hf O O Hf Hf O O Hf O O Hf Hf O O O Hf Hf O O Hf Hf O Hf O O O O Hf Hf O O Hf O O Ga O O O Li O Li Li Li O Li O Ga Li", "tags": "10111100011101110101110110100110100001000111000001010100100100000101011121111211211122212221211122121122112222222211222211212111121121211212122111111111111111", "positions_angstrom": [[3.706, 5.472, 11.139], [4.583, 10.281, 6.285], [6.268, 6.601, 11.588], [7.834, 0.367, 12.228], [7.012, 0.675, 13.667], [8.406, 4.293, 10.142], [7.96, 3.932, 8.67], [3.571, 0.845, 5.527], [2.392, 4.998, 7.789], [1.516, 2.595, 11.353], [6.156, 6.785, 9.931], [5.507, 8.683, 13.73], [2.43, 1.911, 6.044], [2.643, 1.402, 11.45], [5.086, 2.781, 10.636], [2.859, 0.751, 9.96], [4.439, 0.126, 7.888], [1.183, 3.881, 12.31], [9.932, 1.533, 7.543], [8.717, 4.424, 11.73], [8.008, 1.65, 11.288], [4.729, 6.289, 12.074], [4.771, 2.489, 9.066], [0.103, 7.539, 14.069], [7.497, 5.541, 12.095], [3.667, 1.329, 8.689], [3.165, 6.351, 9.866], [2.744, 3.464, 5.616], [8.448, 7.494, 6.842], [4.682, 10.155, 16.614], [2.327, 0.324, 12.556], [3.612, 7.319, 6.572], [2.367, 5.005, 11.921], [7.721, 10.218, 6.103], [0.664, 5.128, 5.923], [2.115, 6.365, 8.62], [6.062, 6.389, 8.31], [8.724, 2.84, 12.121], [2.249, 4.91, 6.164], [8.604, 1.15, 8.397], [9.87, 1.815, 5.939], [4.745, 4.346, 10.645], [0.822, 8.336, 15.319], [9.171, 7.627, 10.87], [9.361, 3.34, 5.602], [0.924, 1.578, 5.474], [7.606, 2.42, 8.212], [9.434, 7.773, 8.119], [8.337, 8.736, 5.801], [9.848, 7.286, 9.556], [4.711, 6.505, 7.45], [4.106, 2.094, 11.713], [7.852, 10.403, 7.716], [6.592, 2.29, 10.824], [9.651, 4.77, 6.346], [9.295, 4.494, 7.918], [0.694, 6.469, 9.406], [6.132, 10.405, 5.758], [3.072, 6.178, 5.516], [8.96, 4.328, 14.571], [4.128, 8.732, 5.986], [7.008, 7.414, 7.535], [8.808, 6.131, 6.011], [6.715, 4.896, 8.3], [2.352, 7.602, 7.582], [7.985, 0.06, 14.76], [8.712, 0.802, 5.36], [9.012, 7.896, 13.998], [2.51, 1.845, 7.671], [8.843, 1.065, 9.988], [6.423, 8.002, 12.43], [10.335, 4.743, 11.801], [8.369, 1.224, 22.533], [2.743, 6.225, 18.407], [5.519, 1.297, 17.387], [4.439, 4.932, 18.892], [0.464, 6.0, 14.029], [8.339, 2.975, 20.579], [9.477, 4.724, 18.891], [1.249, 3.446, 13.834], [0.684, 8.21, 22.607], [9.695, 2.896, 16.732], [7.087, 4.55, 18.281], [6.543, 6.776, 17.608], [4.493, 4.712, 21.063], [8.372, 8.216, 22.543], [8.336, 9.963, 20.587], [1.659, 2.953, 16.422], [5.613, 2.965, 20.767], [3.123, 1.216, 22.545], [8.342, 6.474, 20.578], [7.036, 2.588, 16.611], [0.369, 6.468, 20.778], [2.871, 2.869, 18.376], [0.94, 8.309, 12.872], [6.366, 4.937, 15.209], [3.125, 8.207, 22.533], [7.083, 6.465, 22.159], [1.805, 1.136, 18.306], [9.749, 4.72, 21.064], [1.898, 4.522, 18.769], [4.455, 8.047, 18.89], [7.078, 2.97, 22.159], [3.09, 6.446, 20.585], [8.364, 6.322, 18.451], [0.476, 1.257, 16.922], [9.749, 8.215, 21.076], [3.084, 9.969, 20.588], [3.084, 2.956, 20.579], [3.123, 4.703, 22.539], [9.75, 1.218, 21.071], [0.682, 1.218, 22.602], [0.68, 4.718, 22.597], [7.08, 9.967, 22.167], [5.183, 8.247, 17.058], [9.252, 8.184, 18.981], [0.361, 2.968, 20.781], [1.834, 9.963, 22.177], [5.934, 8.213, 22.591], [0.362, 9.965, 20.793], [8.347, 2.946, 18.316], [5.506, 4.836, 16.993], [5.928, 4.716, 22.588], [9.631, 10.017, 16.825], [8.37, 4.724, 22.53], [0.335, 4.336, 15.549], [2.145, 9.528, 14.066], [4.097, 6.429, 16.757], [4.377, 1.434, 18.953], [1.832, 6.46, 22.17], [8.291, 8.872, 15.747], [1.696, 8.002, 18.201], [4.492, 1.217, 21.069], [5.68, 10.276, 13.479], [5.93, 1.223, 22.592], [9.67, 1.252, 18.839], [1.1, 5.789, 16.693], [4.501, 8.211, 21.066], [8.471, 10.097, 18.566], [5.608, 9.966, 20.783], [1.573, 0.451, 15.3], [1.833, 2.964, 22.168], [5.615, 6.462, 20.768], [7.124, 1.166, 18.628], [7.424, 3.418, 15.006], [6.672, 2.217, 13.813], [9.142, 7.095, 16.637], [3.907, 8.523, 13.91], [1.055, 6.476, 12.178], [4.411, 3.031, 16.917], [2.35, 2.184, 14.888], [8.406, 8.712, 12.316], [5.486, 6.483, 19.055], [7.086, 9.274, 17.329], [7.884, 5.975, 14.546], [6.318, 8.167, 15.044], [0.464, 7.503, 16.994], [2.387, 9.793, 18.858]]}, "run_times": ["melt and quench of 2 cells with the learned potential PET-MAD, 64 runs (158 atoms): 2,067 to 6,569 s each on 4 vCPUs (AMD EPYC, Intel Xeon).", "r²SCAN relaxation, 126 runs (158 atoms): 96 to 869 s each on 16 vCPUs (AMD EPYC, Intel Xeon).", "HSE06 single point, 4 runs (158 atoms): 362 to 880 s each on 16 vCPUs (AMD EPYC, Intel Xeon)."]}